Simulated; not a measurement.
{"material": "amorphous Ga₆₅In₂₇Zn₈ oxide", "family": "amorphous oxide semiconductors", "design": {"base": "Ga", "second": "Zn", "second_percent": 8, "third": "In", "third_percent": 27, "fourth": null, "fourth_percent": 0}, "nominal_atomic_percent": {"Ga": 26.42, "In": 10.98, "O": 59.35, "Zn": 3.25}, "method": "One cell of this glass, which learned potentials quenched from the melt and DFT then relaxed. One cell's values scatter about the glass's. Springs kept the hot anions from pairing. So fast a quench leaves more disorder than a real glass has, and the composition may really crystallise or unmix. VASP then calculated the cells in r²SCAN+rVV10 at one k-point, without spin. A cell counts as relaxed if no force is over 0.15 eV/Å. A learned potential proposes how the ions follow a strain or a field, and directions in which it slides are pinned. That can leave one cell's modulus a fifth too high. The moduli are Voigt's averages, an upper bound. Neighbours are counted within 1.32 times the cation's usual distance to its three nearest anions, and their means are over the cations. The mean bond length averages each kind of bond's median. The formation energy is from the elements' crystals and molecules, whose runs had their own cutoff and k-meshes, with no correction. The electrons' responses are plain r²SCAN's. The spectrum is of independent electrons on a finer mesh, with the empty bands raised by HSE06's shift. Tauc's line is fitted where α is 30,000 to 200,000 per cm, and no gap is given where it ends well below the cells' lowest transitions. The index is at 633 nm, from ε∞ in a finite field, with that spectrum's dispersion.", "check_against_measurements": {"summary": "Against measurements on dense films and bulk glasses of oxides and oxynitrides, this method's mean error, and its root-mean-square error in a change, were: density 1% low and 5% (45 cases); Young's modulus 18% low and 21% (29 cases); index 1% high and 3% (34 cases); dielectric constant κ 3% low and 37% (76 cases); Tauc gap 13% low and 23% (31 cases, and 1 with no value). Over amorphous materials of all sorts, they were 1% high and 2% for 50 bond lengths, and 1% high and 13% for 53 coordination numbers. No formation energy or thermal conductivity was compared.", "properties": {"density": {"bar": "met", "least_change_taken_as_resolved": "12%"}, "Young's modulus": {"bar": "missed, with an error in a change of 21% (23% among films), against a bar of 11% and 64% for predicting no change", "least_change_taken_as_resolved": "26%"}, "refractive index": {"bar": "missed, with an error in a change of 4.1% among films, against a bar of 3.5% and 19% for predicting no change", "least_change_taken_as_resolved": "7%"}, "dielectric constant κ": {"bar": "missed, with an error in a change of 37% (45% among films), against a bar of 15% and 90% for predicting no change", "least_change_taken_as_resolved": "57%"}, "mean bond length": {"bar": "missed, with an error in a change of 2.7% among films, against a bar of 2% and 22% for predicting no change", "least_change_taken_as_resolved": "4%"}, "mean coordination number": {"bar": "missed, with an error in a change of 13% (15% among films), against a bar of 10% and 69% for predicting no change", "least_change_taken_as_resolved": "17%"}}}, "atoms_in_the_cell": {"Ga": 27, "In": 11, "O": 60, "Zn": 3}, "density_g_per_cm3": 5.87, "youngs_modulus_gpa": 122.515, "mean_coordination": 4.976, "mean_bond_length_angstrom": 1.999, "formation_energy_ev_per_atom": -1.926, "bulk_modulus_gpa": 105.36, "shear_modulus_gpa": 46.898, "failures": [], "structure_from_the_learned_potential": {"cubic_cell_side_angstrom": 10.688, "positions_angstrom": {"Ga": [[7.277, 0.268, 4.646], [8.867, 2.936, 4.734], [2.712, 4.204, 8.117], [0.261, 4.153, 2.787], [10.455, 10.03, 0.853], [7.662, 5.065, 6.863], [2.456, 6.273, 4.229], [8.849, 7.042, 9.356], [4.925, 4.048, 4.892], [0.005, 4.841, 8.856], [8.479, 5.193, 1.164], [4.36, 6.943, 1.569], [7.668, 10.019, 9.664], [4.71, 9.164, 0.014], [0.71, 6.898, 0.768], [0.11, 9.168, 8.318], [4.077, 1.892, 9.938], [2.382, 10.453, 10.46], [5.727, 3.695, 1.891], [1.114, 3.211, 5.644], [3.32, 1.581, 5.876], [5.649, 2.611, 7.693], [2.735, 7.455, 8.82], [5.676, 0.427, 1.832], [4.792, 6.617, 6.568], [8.366, 2.703, 9.247], [10.425, 0.166, 5.429]], "In": [[7.19, 6.356, 4.067], [7.476, 8.342, 1.612], [7.547, 8.647, 6.595], [2.83, 4.624, 0.768], [0.663, 2.286, 10.543], [5.45, 5.611, 9.527], [5.033, 9.061, 4.05], [2.0, 8.888, 5.937], [10.36, 6.062, 6.116], [2.957, 1.797, 2.55], [4.783, 9.921, 7.568]], "O": [[8.076, 0.954, 9.085], [8.744, 10.071, 5.382], [2.234, 2.081, 4.489], [10.34, 5.517, 1.666], [8.874, 9.184, 0.249], [6.057, 10.132, 5.765], [3.353, 9.237, 9.36], [1.043, 4.634, 4.392], [7.351, 2.029, 4.588], [0.698, 9.75, 9.944], [7.242, 3.449, 7.925], [9.036, 8.592, 8.338], [10.345, 2.014, 5.496], [0.693, 9.824, 4.213], [0.577, 10.233, 6.928], [9.461, 3.144, 2.994], [6.492, 4.832, 5.338], [0.957, 4.838, 7.216], [5.924, 7.58, 5.391], [2.36, 2.782, 6.973], [4.887, 2.578, 6.026], [7.206, 4.836, 2.461], [6.541, 2.03, 1.573], [4.266, 0.335, 0.359], [7.772, 6.573, 0.09], [0.468, 8.438, 1.775], [2.282, 1.405, 9.599], [10.523, 6.459, 9.891], [5.073, 1.092, 8.518], [6.538, 9.142, 8.424], [10.145, 3.077, 9.026], [8.244, 3.64, 0.177], [5.097, 7.393, 10.5], [5.825, 7.415, 2.684], [3.341, 10.53, 6.193], [9.089, 4.403, 5.753], [9.905, 1.119, 0.842], [3.754, 8.723, 1.602], [3.597, 5.853, 8.264], [3.752, 5.497, 5.397], [4.476, 3.556, 8.903], [4.495, 3.514, 3.249], [3.784, 8.073, 7.119], [8.67, 7.474, 3.062], [6.415, 9.824, 0.475], [3.935, 2.794, 0.879], [2.378, 6.719, 10.64], [1.43, 3.233, 1.686], [1.205, 7.768, 7.762], [1.692, 4.157, 9.719], [0.884, 7.189, 4.89], [4.361, 0.341, 3.182], [9.036, 5.618, 8.126], [6.255, 6.091, 7.709], [6.829, 10.068, 3.046], [3.106, 8.205, 4.215], [8.451, 6.905, 5.867], [1.7, 0.176, 1.493], [4.95, 5.119, 0.83], [2.843, 6.016, 2.432]], "Zn": [[2.2, 9.315, 2.69], [8.465, 2.183, 1.581], [10.293, 8.261, 3.659]]}}, "structure_relaxed_by_dft": {"cubic_cell_side_angstrom": 10.676, "positions_angstrom": {"Ga": [[7.271, 0.287, 4.644], [8.85, 2.958, 4.733], [2.731, 4.192, 8.105], [0.276, 4.143, 2.793], [10.449, 10.003, 0.866], [7.662, 5.073, 6.858], [2.43, 6.246, 4.218], [8.844, 7.047, 9.367], [4.912, 4.042, 4.883], [0.021, 4.832, 8.86], [8.48, 5.188, 1.186], [4.339, 6.942, 1.551], [7.674, 9.99, 9.644], [4.722, 9.149, 10.653], [0.738, 6.887, 0.783], [0.111, 9.159, 8.313], [4.08, 1.888, 9.918], [2.395, 10.429, 10.46], [5.733, 3.694, 1.895], [1.109, 3.243, 5.679], [3.312, 1.573, 5.853], [5.66, 2.595, 7.674], [2.727, 7.434, 8.788], [5.662, 0.417, 1.825], [4.781, 6.596, 6.567], [8.359, 2.696, 9.24], [10.417, 0.194, 5.438]], "In": [[7.181, 6.362, 4.078], [7.449, 8.322, 1.609], [7.526, 8.652, 6.598], [2.837, 4.603, 0.762], [0.666, 2.26, 10.535], [5.484, 5.592, 9.528], [5.018, 9.059, 4.067], [1.987, 8.873, 5.907], [10.352, 6.114, 6.165], [2.94, 1.796, 2.551], [4.757, 9.902, 7.551]], "O": [[8.053, 0.946, 9.042], [8.737, 10.073, 5.389], [2.21, 2.091, 4.482], [10.341, 5.51, 1.674], [8.873, 9.139, 0.248], [6.048, 10.137, 5.771], [3.348, 9.223, 9.32], [1.079, 4.644, 4.383], [7.323, 2.059, 4.587], [0.71, 9.715, 9.945], [7.249, 3.453, 7.911], [9.01, 8.606, 8.336], [10.323, 2.042, 5.522], [0.691, 9.833, 4.208], [0.595, 10.233, 6.933], [9.456, 3.135, 2.989], [6.474, 4.84, 5.347], [0.963, 4.811, 7.191], [5.908, 7.58, 5.392], [2.374, 2.756, 6.984], [4.887, 2.567, 6.009], [7.201, 4.834, 2.489], [6.532, 2.023, 1.574], [4.267, 0.327, 0.347], [7.749, 6.555, 0.101], [0.479, 8.425, 1.794], [2.281, 1.395, 9.586], [10.52, 6.457, 9.895], [5.064, 1.077, 8.493], [6.504, 9.118, 8.427], [10.142, 3.062, 9.021], [8.217, 3.643, 0.178], [5.102, 7.377, 10.473], [5.797, 7.413, 2.687], [3.339, 10.5, 6.146], [9.09, 4.454, 5.718], [9.874, 1.099, 0.835], [3.724, 8.722, 1.554], [3.622, 5.839, 8.243], [3.736, 5.48, 5.391], [4.504, 3.553, 8.898], [4.476, 3.506, 3.237], [3.75, 8.059, 7.089], [8.654, 7.462, 3.053], [6.421, 9.817, 0.471], [3.93, 2.779, 0.879], [2.393, 6.704, 10.603], [1.428, 3.218, 1.676], [1.166, 7.723, 7.734], [1.702, 4.152, 9.704], [0.867, 7.195, 4.879], [4.334, 0.322, 3.177], [9.044, 5.625, 8.12], [6.267, 6.105, 7.71], [6.823, 10.059, 3.047], [3.102, 8.178, 4.192], [8.444, 6.934, 5.867], [1.691, 0.188, 1.498], [4.952, 5.111, 0.835], [2.806, 6.014, 2.404]], "Zn": [[2.204, 9.31, 2.698], [8.453, 2.17, 1.587], [10.266, 8.262, 3.663]]}}, "run_times": ["melt and quench on the learned potential PET-MAD-S 1.6 (with VASP's single points, to correct its pressure), 6 runs (98 to 103 atoms): 2,005 to 4,052 s each on 16 vCPUs (AMD EPYC, Intel Xeon).", "r²SCAN+rVV10 relaxation in VASP, 6 runs (98 to 103 atoms): 736 to 8,163 s each on 16 vCPUs (AMD EPYC, Intel Xeon).", "r²SCAN response to a field in VASP, 4 runs (98 to 101 atoms): 1,833 to 2,871 s each on 16 vCPUs (AMD EPYC, Intel Xeon).", "r²SCAN+rVV10 force constants in VASP, 4 runs (98 to 101 atoms): 1,321 to 2,327 s each on 16 vCPUs (AMD EPYC, Intel Xeon).", "r²SCAN+rVV10 elastic constants in VASP, 6 runs (98 to 103 atoms): 2,467 to 4,554 s each on 16 vCPUs (AMD EPYC, Intel Xeon).", "HSE06 levels in VASP, 4 runs (98 to 101 atoms): 388 to 630 s each on 16 vCPUs (AMD EPYC, Intel Xeon).", "r²SCAN optical spectrum in VASP, 4 runs (98 to 101 atoms): 2,169 to 2,848 s each on 16 vCPUs (AMD EPYC)."]}